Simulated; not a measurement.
{"molecule": "MgClI", "what": "The cross section and rate for the ionisation of chloroiodomagnesium by electrons, with its polarisability, in the gas", "formula": "ClIMg", "about": "Each species is calculated as one molecule in vacuum, in its lowest form found. Molecules are chosen to fill series, and some have never been made.", "series": ["The ions of MClI, in the gas", "The ions of MgIX, in the gas", "The ions of MgClX, in the gas", "The ions of MgCl₂₋ₙIₙ, in the gas"], "method": {"structure": "The lowest form found of the neutral, a singlet, from starts that the learned potential OrbMol-v2 proposed. It was relaxed in ωB97X-D3(BJ), in PySCF.", "cross_section": "The binary-encounter-Bethe (BEB) model of Kim and Rudd (Phys. Rev. A 50, 3954), a formula with no fitted constant, on the binding and kinetic energies of Hartree–Fock orbitals from PySCF 2.15.1. Those are in def2-TZVP. The level with the largest share (93%) of the orbital that ωB97X-D3(BJ)'s ion lacks is moved to ωB97M-V's vertical ionisation energy, as is any that lies above that, and the others keep Hartree–Fock's energies, which are often too deep. The rates depend strongly on those levels, so they're rougher than the peak. It's the total over all the ions that a collision gives, but leaves out excitation followed by autoionisation. Orbitals of like energies are listed together. Atoms beyond Ne have that basis uncontracted, and SBKJC core potentials, after Huo and Kim (Chem. Phys. Lett. 319, 576). Ionisation from those cores is left out.", "on_G₀W₀'s_levels": "The same sum, on ωB97X-D3(BJ)'s orbitals in that basis, with their binding energies from PySCF's G₀W₀ (density-fitted, by analytic continuation), and with no level moved. Each estimates a band of the photoelectron spectrum, without spin–orbit coupling, though beyond about 20 eV a real band often breaks up into satellites. Levels that DFT puts deeper than 40 eV only keep DFT's energies, and are marked so. A level's make-up is Löwdin's, in the free atoms' orbitals.", "dipole_and_polarisability": "ωB97M-V without its VV10 term, in PySCF, with all electrons in x2c-TZVPPall and diffuse functions. The polarisability is the electronic part alone, from the dipole in small static fields."}, "checks_against_measurements": ["On 13 measured peak cross sections of main-group molecules (etchants, CO2 and halides of Si, Ga, Ge and Sn), BEB on Hartree–Fock's levels is off by a mean of 1.54 Å² (20.6%), and it misses the limits that were set beforehand (20% in values, 50% in their differences, and 85% of those with the right sign). Its mean signed error is -9.8%, and its largest is 3.71 Å². Its differences between related molecules are 38% off, and 10 of the 11 that are clearly not zero have the right sign. On those 13, BEB on G₀W₀'s levels is off by 22.7%, and misses the limits too. On 7 more (alcohols, oxides of nitrogen and C2H2), which are too few to judge, the two are off by 12.5% and 20.6%, or 16.1% and 19.5% with a rough value for SiMe4.", "The rates, and the cross sections away from the peak, aren't checked.", "On 240 measured photoelectron bands up to 20 eV, of 50 small closed-shell molecules with no metal (matched in order), G₀W₀ is off by a mean of 0.24 eV (1.6%) and at most 1.0 eV, which passes the limit of 3% that was set beforehand. On 58 measured first bands of closed shells, many with heavy atoms, G₀W₀ is off by a mean of 0.15 eV (1.3%) and at most 0.5 eV, which passes the limit of 3% that was set beforehand. Radicals' aren't checked.", "On 16 measured polarisabilities (of hydrides, halides, three metallocenes and OsO4), ωB97M-V is off by a mean of 0.31 Å³ (3.6%), which passes the limit of 6% that was set beforehand, as do its trends. It had no case like this one, so this counts as unchecked."], "vertical_ionisation_energy_eV": {"ωB97M-V": 9.91, "PBE0-D3(BJ)": 9.87, "r²SCAN-D4": 9.72, "B2GP-PLYP-D3(BJ)": 9.92, "CCSD(T)": 9.95}, "Hartree–Fock_orbitals_[binding_eV,kinetic_eV,electrons]": [[10.4, 12.3, 4, "moved to the ionisation energy"], [11.6, 13.0, 2], [12.3, 21.6, 4], [13.5, 20.2, 2], [24.0, 9.9, 2], [28.6, 14.3, 2]], "BEB_cross_section_Å²": {"10 eV": 0.0367, "12 eV": 0.961, "15 eV": 3.19, "20 eV": 6.23, "30 eV": 9.43, "50 eV": 11.2, "70 eV": 11.1, "100 eV": 10.1, "200 eV": 7.36, "500 eV": 4.03, "1000 eV": 2.37}, "its_peak": {"eV": 56, "Å²": 11.3}, "BEB_rate_coefficient_for_Maxwellian_electrons_m³_per_s": {"kT = 2 eV": {"value": 5.1e-16, "with_the_methods'_highest_and_lowest_ionisation_energies": [5e-16, 5.6e-16]}, "kT = 3 eV": {"value": 3.9e-15, "with_the_methods'_highest_and_lowest_ionisation_energies": [3.8e-15, 4.1e-15]}, "kT = 5 eV": {"value": 2.3e-14, "with_the_methods'_highest_and_lowest_ionisation_energies": [2.2e-14, 2.3e-14]}, "kT = 10 eV": {"value": 1e-13, "with_the_methods'_highest_and_lowest_ionisation_energies": [9.9e-14, 1e-13]}}, "on_G₀W₀'s_levels": {"G₀W₀_levels_[binding_eV,kinetic_eV,electrons,make-up]": [[10.2, 12.5, 4, "98% I 5p"], [11.3, 13.9, 2, "80% I 5p"], [11.8, 21.7, 4, "98% Cl 3p"], [13.0, 19.4, 2, "79% Cl 3p"], [20.9, 10.2, 2, "95% I 5s"], [24.3, 14.4, 2, "95% Cl 3s"]], "BEB_cross_section_Å²": {"12 eV": 0.87, "15 eV": 3.23, "20 eV": 6.33, "30 eV": 9.78, "50 eV": 11.7, "70 eV": 11.5, "100 eV": 10.5, "200 eV": 7.62, "500 eV": 4.17, "1000 eV": 2.45}, "its_peak": {"eV": 56, "Å²": 11.7}, "BEB_rate_coefficient_for_Maxwellian_electrons_m³_per_s": {"kT = 2 eV": 4.9e-16, "kT = 3 eV": 3.8e-15, "kT = 5 eV": 2.3e-14, "kT = 10 eV": 1e-13}, "agreement": "Its first level, at 10.18 eV, is within 1% of ωB97M-V's vertical ionisation energy without its spin–orbit shift. Its peak is 4% above that on Hartree–Fock's levels, and its rate at kT = 3 eV is 1% below theirs."}, "in_ωB97M-V": {"dipole_moment_D": 0.49, "mean_polarisability_Å³": 10.8}, "atoms_in_ωB97X-D3(BJ)_Å": "Mg 0.000 0.000 0.000; Cl 2.029 -0.185 0.746; I -2.338 0.213 -0.859", "run_times": ["ωB97X-D3(BJ) relaxations of a neutral species, with its vibrations, and its single points in four functionals and with spin–orbit coupling, and its ions at that structure, its Hartree–Fock orbitals and its dipole in small fields, in PySCF (3 atoms): 172 s on 4 vCPUs (AMD EPYC).", "ωB97X-D3(BJ) single points of a neutral and its cation, with the neutral's Hartree–Fock orbitals and G0W0 levels, in PySCF (3 atoms): 25 s on 4 vCPUs (AMD EPYC)."]}